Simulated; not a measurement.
{"formula": "Fe7Ni", "space_group": "Im-3m", "property": "relaxed structure and formation energy", "method": {"name": "r²SCAN", "program": "dft", "known_error": "On magnetic metals in our tests, it missed measured formation enthalpies by 0.08 eV per atom and volumes by 2% on average. Its competing phases and elements may have used one too. Put on one zero, their energies agreed within 0.13 meV per atom in nine of ten, but about one magnetic run in fifty ended in another state."}, "notes": ["A learned potential took the relaxation's first steps, and DFT finished it. No distortion of lower symmetry was looked for, except any that an order of spins or orbitals brings, so the crystal may be unstable against one.", "The hull is built from a list of measured and predicted phases of these elements, in the same method. Most of those were relaxed by a learned potential and then loosely by DFT, which in a few left the potential's cell as it was.", "In our tests the cohesive energies of 22 transition metals missed by 0.4 eV per atom on average, and a compound carries its elements' errors in proportion.", "The states at the Fermi level are averaged over about 0.1 eV.", "A label such as Fe1 counts that element's sites, in the structure's order.", "The formation energy is relative to ferromagnetic bcc Fe and ferromagnetic fcc Ni.", "Our list of phases has no other structure of this formula, so none was compared.", "r²SCAN puts the magnetic metals Cr, Fe and Co too low in energy beside many of their compounds, so one that has been made can seem unstable, most of all where that element is among its competing phases. In our tests, the formation energies of CoSb, Co₂P, Zr₂Co, HfCo₂, FeGe, FeSi and Cr₃Si lay about 0.1 to 0.2 eV per atom above measured ones, but those of Pt's alloys with Cr or Fe (CrPt₃, FePt, FePt₃ and Fe₃Pt) lay about as far below.", "r²SCAN can give a metal moments that are too large, or that the real one lacks, and can choose the wrong order."], "values": {"formation_energy_eV_per_atom": -0.045, "energy_above_hull_meV_per_atom": 2, "cohesive_energy_eV_per_atom": 4.71, "band_gap_eV": 0.0, "states_at_fermi_level_per_eV_per_atom": 0.3, "unenhanced_sommerfeld_coefficient_mJ_per_K2_per_mol_of_atoms": 0.7, "density_g_per_cm3": 8.04, "volume_Å3_per_atom": 11.61, "magnetic_order": "ferromagnetic", "kind_of_order_is_decided_in_this_method": true, "net_moment_μB_per_formula_unit": 19.65, "dimensions_of_bonding": 3, "is_polar": false, "nearest_neighbours_Å": {"Fe–Fe": 2.47, "Fe–Ni": 2.47}, "neighbours": {"Fe1": "12 Fe (8 at 2.47 and 4 at 2.85 Å) and 2 Ni at 2.85 Å", "Fe2": "12 Fe (6 at 2.47 and 6 at 2.85 Å) and 2 Ni at 2.47 Å", "Ni": "14 Fe (8 at 2.47 and 6 at 2.85 Å)"}, "lowest_mixture_of_other_formulas": [{"formula": "Fe8Ni", "space_group": "I4/mmm", "share_of_atoms": 0.964, "formation_energy_eV_per_atom": -0.044, "structure_is_from": "Alexandria"}, {"formula": "FeNi", "space_group": "P4/mmm", "share_of_atoms": 0.036, "formation_energy_eV_per_atom": -0.105, "structure_is_from": "the Materials Project"}], "energy_above_that_mixture_meV_per_atom": 2}, "structure": {"cell": {"a": 5.706}, "sites": [["Fe", "6b", 0, 0.5, 0.5], ["Fe", "8c", 0.25, 0.25, 0.25], ["Ni", "2a", 0, 0, 0]], "relaxed_in": "r²SCAN", "before_relaxation": {"source": "a calculated one from the Open Quantum Materials Database", "space_group": "Im-3m", "cell": {"a": 5.667}, "sites": [["Fe", "6b", 0, 0.5, 0.5], ["Fe", "8c", 0.25, 0.25, 0.25], ["Ni", "2a", 0, 0, 0]]}}, "notes_on_the_results": {"notes": ["The relaxed crystal is itself among the listed phases, one built by analogy with a form of Fe₇Co.", "Its electrons could fill whole bands, but these overlap the next by at least 1.59 eV."]}, "run_times": {"relaxation_and_ground_state": ["The learned potential PET-OMat, first guess at the structure, which DFT may not use (8 atoms): 10 s on 4 vCPUs (AMD EPYC).", "r²SCAN single point, 8 runs: from 5 s (8 atoms, 8×8×8 k-mesh, light settings) to 32 s (16 atoms, 256 k-points, spin-polarised, light settings) on 4 vCPUs (AMD EPYC), summing to 2.0 min.", "r²SCAN single point, 2 runs (16 atoms, spin-polarised): 13 s (256 k-points, light settings) and 28 s (500 k-points) on 16 vCPUs (AMD EPYC).", "r²SCAN relaxation (8 atoms, 8×8×8 k-mesh, spin-polarised, 5 steps): 15 s on 4 vCPUs (AMD EPYC).", "r²SCAN relaxation (16 atoms, 240 k-points, spin-polarised, 6 steps): 42 s on 16 vCPUs (AMD EPYC).", "r²SCAN single point, 5 runs (spin-polarised, light settings): from 18 s to 1.7 min (both of those: 8 atoms, 8×8×8 k-mesh) on 4 vCPUs (AMD EPYC), summing to 4.7 min.", "r²SCAN single point (8 atoms, 8×8×8 k-mesh, spin-polarised, light settings): 79 s on 16 vCPUs (AMD EPYC).", "r²SCAN single point with band energies (8 atoms, 10×10×10 k-mesh, bands at 96 k-points, spin-polarised): 24 s on 4 vCPUs (AMD EPYC).", "Together these used 73 vCPU-minutes."]}}